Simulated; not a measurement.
{"series": "Metals at charge +1 in amorphous TiO₂", "what_changes": "the metal", "about": "These values are gathered from the members' own records, and the series may have further members that aren't given here. A pair of members is compared in the methods that have both. The methods disagree on it if two put it in opposite orders, each by more than any stated margin, and it's otherwise too close to tell if one is within that margin. Signs are counted likewise. A percentage is null where the mean size is within the margin. Agreement between methods doesn't show that they're right.", "quantities": [{"quantity": "the barrier to moving 10 Å from the lowest site, in eV", "methods_and_checks": ["Plane-wave PAW DFT, at Γ, as means over one to four periodic amorphous cells. The cells were quenched by a learned potential, or built by bond switching with an assumed chemistry and annealed by one, and then relaxed by DFT. r²SCAN found the structures. The other methods are single points at its lowest sites and its one or two highest tops, and may themselves prefer others. DD-PBE0 is PBE0 with 1/ε∞ of exact exchange. The guest is one added atom, and a charge is the whole cell's. The barriers missed their check, as singly charged ions' barriers in SiO₂ and As₂Se₃ were about a quarter too low, and most other films and charges are unchecked. Cells scatter by about 20%, and barriers over 2.8 eV are usually too high, as lower chains are missed."], "members": [{"member": "Li", "r²SCAN": 1.38, "r²SCAN+rVV10": 1.39, "PBEsol": 1.22, "DD-PBE0": 1.3}, {"member": "Na", "note": "Some have doubts on their state or path.", "r²SCAN+rVV10": 2.44, "PBEsol": 2.18, "HSE06": 2.31, "DD-PBE0": 2.34}, {"member": "K", "note": "Some have doubts on their state or path.", "r²SCAN": 3.32, "r²SCAN+rVV10": 3.32, "PBEsol": 2.94, "DD-PBE0": 3.33}, {"member": "Cu", "r²SCAN": 1.1, "r²SCAN+rVV10": 1.1, "PBEsol": 0.9, "HSE06": 1.18, "DD-PBE0": 1.14}, {"member": "Rb", "note": "Some have doubts on their state or path.", "r²SCAN": 3.85, "PBEsol": 3.39, "HSE06": 3.9, "DD-PBE0": 3.86}, {"member": "Rh", "note": "Some have doubts on their state or path.", "r²SCAN": 2.19, "r²SCAN+rVV10": 2.21, "PBEsol": 2.05, "DD-PBE0": 2.17}, {"member": "Ag", "note": "Some have doubts on their state or path.", "r²SCAN": 1.7, "r²SCAN+rVV10": 1.7, "PBEsol": 1.33, "HSE06": 1.73, "DD-PBE0": 1.72}, {"member": "Cs", "note": "Some have doubts on their state or path.", "PBEsol": 4.36, "HSE06": 4.92, "DD-PBE0": 4.88}, {"member": "Ir", "r²SCAN": 2.51, "r²SCAN+rVV10": 2.5, "PBEsol": 2.49, "HSE06": 2.66, "DD-PBE0": 2.57}, {"member": "Au", "r²SCAN": 2.21, "r²SCAN+rVV10": 2.21, "PBEsol": 1.88, "HSE06": 2.34, "DD-PBE0": 2.27}, {"member": "Tl", "note": "Some have doubts on their state or path.", "r²SCAN": 3.73, "r²SCAN+rVV10": 3.72, "PBEsol": 3.33, "DD-PBE0": 3.78}]}]}